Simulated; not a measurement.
{"property": "capture of carriers at a defect's level", "host": "orthorhombic Si₂N₂O", "formula": "Si2N2O", "space_group": "Cmc2_1", "defect": "O on a site of N", "symbol": "O_N", "level": "(0/-1)", "series": ["Capture at the levels of O_N in orthorhombic Si₂N₂O", "Capture at the (0/-1) level of O_N in orthorhombic Si₂N₂O, alone and with a neighbouring defect", "Capture at the (0/-1) level of defects on a site of N in orthorhombic Si₂N₂O", "Capture at the (0/-1) level of O on an anion's site, in several hosts"], "method": "Every value is calculated by DFT, and not measured, in our plane-wave PAW DFT code. Each is under its method's name: the screened hybrid HSE06; DD-r²SCAN, which is r²SCAN with a share of 1/ε∞ = 0.311 of unscreened exact exchange; the middle-range hybrid HISS; or plain r²SCAN, whose gap is too narrow. The cell has 160 sites, on r²SCAN's lattice, with one mean-value k-point and smooth cutoffs centred on 510 eV (HSE06 and HISS) and 540 eV (DD-r²SCAN and r²SCAN). Each charge's start came from a search of many sites, shapes and spins in r²SCAN and HSE06, on an earlier build. HSE06 relaxed those starts. To find two states that a downhill path joins, one charge's structure is then given the other charge and relaxed. Each method relaxed both states at those spins, and followed each along the line through the minima, with closed shells kept unpolarised. Lower electronic states were searched for at both minima's structures, and not at the other points. The points take a looser SCF tolerance than the default, which moved a test's energy by under 0.2 meV. Where the carrier leaves its orbital on the defect, the difference of the two curves is extended as a straight line. Levels have Kumagai and Oba's correction (Phys. Rev. B 89, 195205), and count from that method's own band edges. The ions beyond the cell are added, as a second vibration that a point charge displaces, to the relaxation energies, Huang–Rhys factors, light, barriers and cross-sections. Cross-sections follow Alkauskas, Yan and Van de Walle (Phys. Rev. B 90, 075202), on each method's anharmonic curves. All take HSE06's electron–phonon coupling with the bands within 26 meV of the edge, uncorrected for the cell's charge, and a point charge's Sommerfeld factor at HSE06's harmonic mean mass. That analysis is by our own code. There is no spin–orbit coupling, dispersion term, vibrational entropy or narrowing of the gap by vibrations.", "lab_check": {"result": "This kind missed most of the marks that were set before it was compared with measurements. Only its levels passed. The figures are HSE06's, mostly for Si, Ge and GaN, and no gate oxide or silicon nitride was checked.", "levels": "Passed in HSE06 and DD-r²SCAN, and missed in the other two. 55 of 57 were found, and missed by 0.13 eV on average (10% of the gap), and by up to 0.67. DD-r²SCAN's missed by 0.13, HISS's by 0.18 and r²SCAN's by 0.28. Differences within a host missed by 0.14 eV, which is 90% of their mean size, though those over 0.2 eV had the right sign in 93% of pairs. The only three in oxides (Ga₂O₃ and ZnO) were all about 0.4 eV too shallow (34 to 71% of their depth). HSE06's gaps of GaN and AlN are 8% too narrow, and the other hybrids' 5 to 16% too wide. Oxides' gaps may be further off.", "relaxation_energies": "Missed. 20 were too large by 0.17 eV on average (53% of the measured mean), as an offset and not a factor, and the other hybrids' were larger still. In GaN about 0.07 eV of that comes from how the measured ones are defined. Changes within a host were good to 28%, and those over 0.1 eV had the right sign in 96% of pairs. Ten phonon energies were 37% too low, largely as they leave out the ions beyond the cell.", "light": "Missed. All 16 energies were too low, by 0.45 eV on average (17%; DD-r²SCAN's missed by 12% and HISS's by 11%) and by up to 1.3 in ZnO, though changes over 0.2 eV within a host all had the right sign. Ten widths in GaN were within 11% on average, but their order was unreliable.", "cross_sections": "Missed badly. 30 of 44 got a value. The 16 that release under three times their relaxation energy were off by a median factor of 10, and by up to 10⁵. The other 14 were off by a median factor of about 6,000, and by up to 10¹⁰ or more, nearly all too low, as were all 7 at attractive centres.", "barriers": "Missed. The cross-sections' own had a value for only 11, which missed by 0.02 eV on average, or as much as their size. Of the 16 classical barriers on the curves, 8 were under 0.1 eV, and the rest were 0.12 to 2.3 eV. So a high barrier or a small cross-section here doesn't show that the real capture is slow."}, "known_error": "A random sample, of 69 levels of 25 defects, was repeated in HSE06 in a cell about twice as large, at one k-point. In gaps over 2 eV the levels moved by 0.3% of the gap on average, the relaxation energies by 1.5% of their mean and the barriers by 5% of theirs. In narrower gaps those were 1.3%, 7% and 27%, the last mostly in a few cases. Cross-sections typically moved under twofold, but at worst by over 10⁵ (in Ge). By the later, fuller set of those repeats, about one in nine distances between the minima, and one in seven Huang–Rhys factors, moved by 10% or more. Searching 26 crossings in all coordinates changed their barriers by about 20% of their mean, and lowered 5 by over 0.1 eV. In a small cell, VASP's HSE06 repeated 172 sums of the two relaxation energies to 0.3% of their mean in the wider gaps, and to 0.5% in the narrower. In one more it ended in another electronic state, and was 55% higher. A barrier that rests on an extended curve is rough. Searching 61 defects again, with three times the random moves, found a lower state at 7 of their 183 stable charges (4%).", "definitions": "Q is the mass-weighted distance along the straight line from the higher charge's minimum (x = 0) to the lower's (x = 1). A charge's relaxation energy is its energy at the other's structure above its own minimum. Its phonon energy is from the cell's curvature along Q about that minimum, and its Huang–Rhys factor counts the phonons in its relaxation. A barrier on the curves is the least classical energy at which the two states meet, with the carrier at its band's edge. Tunnelling or a crossing off the line can make a real activation energy far lower, and a repulsive centre's field adds to it. Marcus's is (released − λ)²/4λ, for the mean relaxation energy λ, where the two are within twofold. A capture is inverted if it releases more than the final charge's relaxation energy. Light's energies are vertical ones, between the level and that band's edge. They're given where they lie in the gap and both charges keep the carrier on the defect, and don't show that it glows. A width is at half height, for a Gaussian. It takes one vibration along the line for all those in the cell, and so is narrower than they would give wherever soft and stiff ones both take part. A cross-section is for direct capture by many phonons alone, into one final structure, and is the coefficient over √(3kT/m), with the density-of-states mass. It leaves out capture through excited or hydrogen-like states, other vibrations, Auger capture and light, so a real one can be far larger. The carrier is taken to be in its band, though many oxides trap holes by themselves. A host's atom between the sites, with an empty site beside it, has sometimes just swung aside by about 1 Å, with its bonds whole. A small v is a vacancy.", "notes_with_values_in_HSE06_unless_they_name_another_method": ["Some of these results are doubtful; see the notes after them."], "band_gap_eV": {"HSE06": 6.6, "DD-r²SCAN": 8.05, "HISS": 7.43, "r²SCAN": 5.63}, "level_above_valence_band_eV": {"HSE06": 4.45, "DD-r²SCAN": 5.52, "HISS": 5.15, "r²SCAN": 3.87}, "distance_between_the_minima_u½Å": {"HSE06": 2.08, "DD-r²SCAN": 2.03, "HISS": 2.04, "r²SCAN": 2.07}, "longest_move_of_an_atom_Å": {"HSE06": 0.32, "DD-r²SCAN": 0.32, "HISS": 0.32, "r²SCAN": 0.32}, "part_of_each_relaxation_energy_from_ions_beyond_the_cell_eV": 0.24, "states": [{"charge": 0, "net_spin_μB": 1, "structure_in_HSE06": "One O lies on a 3-fold site of N, with 2 Si at 1.63 Å.", "relaxation_energy_eV": {"HSE06": 1.46, "DD-r²SCAN": 1.52, "HISS": 1.54, "r²SCAN": 1.42}, "phonon_energy_meV": {"HSE06": 48, "DD-r²SCAN": 51, "HISS": 51, "r²SCAN": 48}, "Huang_Rhys_factor": {"HSE06": 27.0, "DD-r²SCAN": 27.0, "HISS": 27.0, "r²SCAN": 26.0}}, {"charge": -1, "net_spin_μB": 0, "structure_in_HSE06": "One Si lies between the sites, with 1 O at 1.68 Å and 2 N at 1.89 to 1.90 Å. One O lies on a 3-fold site of N, with 2 Si at 1.61 to 1.62 Å. A 4-fold site of Si is empty, 1.28 Å from the Si and 1.96 Å from the O. Those two atoms are 3.20 Å apart.", "relaxation_energy_eV": {"HSE06": 1.5, "DD-r²SCAN": 1.55, "HISS": 1.57, "r²SCAN": 1.44}, "phonon_energy_meV": {"HSE06": 52, "DD-r²SCAN": 53, "HISS": 54, "r²SCAN": 51}, "Huang_Rhys_factor": {"HSE06": 26.0, "DD-r²SCAN": 26.0, "HISS": 27.0, "r²SCAN": 25.0}}], "electron_capture": {"reaction": "O_N(0) + e⁻ → O_N(-1)", "centre": "neutral", "energy_released_eV": {"HSE06": 2.14, "DD-r²SCAN": 2.52, "HISS": 2.28, "r²SCAN": 1.76}, "barrier_on_the_curves_eV": {"HSE06": 0.08, "HISS": 0.09, "r²SCAN": 0.02}, "Marcus's_barrier_eV": {"HSE06": 0.07, "DD-r²SCAN": 0.16, "HISS": 0.08, "r²SCAN": 0.02}, "emitted_light_eV": {"HSE06": 0.64, "DD-r²SCAN": 0.98, "HISS": 0.71, "r²SCAN": 0.32}, "its_width_at_0_K_eV": {"DD-r²SCAN": 0.71}, "absorbed_light_that_frees_the_carrier_eV": {"HSE06": 3.61, "DD-r²SCAN": 4.04, "HISS": 3.82, "r²SCAN": 3.19}, "direct_multiphonon_cross_section_at_300_K_cm²": {"HSE06": 9.6e-15, "DD-r²SCAN": 1.3e-15, "HISS": 7.2e-15, "r²SCAN": 3.2e-14}, "its_range_among_the_hybrids_in_decades": 0.9, "in_HSE06": {"coupling_eV_per_u½Å": 0.092, "coupling_taken_at": "O_N(-1)", "Sommerfeld_factor_at_300_K": 1.0, "coefficient_at_300_K_cm³_per_s": 1.7e-07, "cross_section_cm²": {"150 K": 1.1e-14, "450 K": 1e-14}, "its_activation_energy_near_300_K_eV": 0.0}}, "hole_capture": {"reaction": "O_N(-1) + h⁺ → O_N(0)", "centre": "attractive", "energy_released_eV": {"HSE06": 4.45, "DD-r²SCAN": 5.52, "HISS": 5.15, "r²SCAN": 3.87}, "barrier_on_the_curves_eV": {"DD-r²SCAN": "over 2.5", "HISS": "over 2.5"}, "Marcus's_barrier_eV": {"HSE06": 1.49, "DD-r²SCAN": "over 2.5", "HISS": 2.07, "r²SCAN": 1.03}, "emitted_light_eV": {"HSE06": 2.99, "DD-r²SCAN": 4.01, "HISS": 3.61, "r²SCAN": 2.44}, "its_width_at_0_K_eV": {"HSE06": 0.7, "DD-r²SCAN": 0.72, "HISS": 0.72, "r²SCAN": 0.69}, "absorbed_light_that_frees_the_carrier_eV": {"HSE06": 5.96, "DD-r²SCAN": 7.07, "HISS": 6.72, "r²SCAN": 5.31}, "doubts_on_the_cross_section": "In HSE06 the capture releases over three times its relaxation energy, where one vibration gives far too little, and other routes usually take over. An attractive centre often captures much faster through its hydrogen-like states.", "direct_multiphonon_cross_section_at_300_K_cm²": {"HSE06": "under 1e-24", "DD-r²SCAN": "under 1e-24", "HISS": "under 1e-24", "r²SCAN": "under 1e-24"}, "in_HSE06": {"coupling_eV_per_u½Å": 0.0009, "coupling_taken_at": "O_N(0)", "Sommerfeld_factor_at_300_K": 41.0}}, "agreement_between_methods": {"the_level_lies": {"in the gap's upper half": "HSE06, DD-r²SCAN, HISS and r²SCAN"}, "the_lower_barrier_on_the_curves_is": {"the electron's": "HSE06, DD-r²SCAN, HISS and r²SCAN"}, "the_electron's_capture_is": {"inverted": "HSE06, DD-r²SCAN, HISS and r²SCAN"}, "the_hole's_capture_is": {"inverted": "HSE06, DD-r²SCAN, HISS and r²SCAN"}, "range_of_λ_among_the_hybrids_as_percent_of_its_mean": 5}, "atoms_in_HSE06": {"orbital_that_takes_the_carrier": "By Löwdin's projections at x = 0.5 and one k-point, which can make like atoms differ, it has 68% on Si3 (mostly p), 7% on O2 (mostly p) and 5% on N1 (mostly p), and 2% on the half of the atoms that is furthest from the defect.", "bonds_and_near_distances_that_change_most_Å_from_0_to_-1": ["Si3–N2 1.752 → 1.903", "Si3–N1 1.750 → 1.891", "Si3–O2 1.620 → 1.683", "N2–Si6 1.726 → 1.699", "Si5–N2 1.723 → 1.697", "Si4–N1 1.713 → 1.688"], "columns": "atom | place at x = 0, in Å from the defect's middle | move to x = 1, in Å | moments at x = 0 and 1, in μB | Bader charges likewise", "nearest_atoms": ["O1 | 0.00 0.00 0.00 | 0.03 -0.02 0.02 | 0.00 0.00 | -1.68 -1.68", "Si1 | -0.46 -0.02 1.56 | -0.01 0.00 -0.01 | 0.00 0.00 | 3.27 3.27", "Si2 | 0.85 -1.12 -0.82 | 0.00 0.00 0.00 | 0.00 0.00 | 3.27 3.27", "O2 | -2.09 1.69 -0.46 | 0.04 -0.16 0.05 | 0.09 0.00 | -1.70 -1.71", "Si3 | -0.89 2.48 -1.21 | -0.25 0.20 -0.04 | 0.56 0.00 | 2.46 1.74", "N1 | 0.39 2.99 -0.13 | -0.03 0.00 -0.01 | 0.06 0.00 | -2.39 -2.38", "N2 | -0.17 1.62 -2.56 | -0.04 0.03 0.01 | 0.06 0.00 | -2.38 -2.37", "Si4 | 0.79 2.76 1.52 | -0.02 0.00 -0.04 | 0.01 0.00 | 3.24 3.23", "Si5 | -0.48 0.07 -3.23 | 0.00 0.04 0.03 | 0.01 0.00 | 3.24 3.23", "Si6 | 0.86 2.78 -3.31 | -0.03 -0.01 0.03 | 0.02 0.00 | 3.23 3.23", "O3 | -2.02 5.21 -3.06 | 0.01 0.06 -0.06 | 0.02 0.00 | -1.70 -1.70"]}, "curves_in_HSE06": {"columns": "x | Q in u½Å | the cell's energy in eV above its own minimum, of O_N(0) | of O_N(-1). Brackets mark a point that the curve leaves out, as one charge's electrons are changing their state there or before it, and a dash one that wasn't obtained.", "points": ["-1.49 | -3.09 | 2.565 | (5.561)", "-1.08 | -2.24 | 1.390 | (4.342)", "-0.70 | -1.46 | 0.598 | 3.209", "-0.34 | -0.71 | 0.140 | 2.143", "0.00 | 0.00 | 0.000 | 1.263", "0.25 | 0.52 | 0.076 | 0.734", "0.50 | 1.04 | 0.305 | 0.335", "0.75 | 1.56 | 0.687 | 0.085", "1.00 | 2.08 | 1.221 | 0.000", "1.32 | 2.75 | 2.125 | 0.144", "1.66 | 3.44 | 3.297 | 0.596", "2.01 | 4.18 | 4.744 | 1.384", "2.40 | 4.99 | 6.490 | 2.569"]}, "host_crystal": {"primitive_cell_Å": ["0.0000 0.0000 4.8559", "4.4423 2.7505 0.0000", "-4.4423 2.7505 0.0000"], "supercell_matrix": [[-2, 2, 1], [-2, -2, -1], [0, -2, 1]], "nearest_image_Å": 13.5, "means_over_directions_in_r²SCAN": {"optical_permittivity": 3.21, "static_permittivity": 5.98, "mean_longitudinal_optical_phonon_meV": 130}, "masses_of_one_band_and_valley_in_HSE06": {"electron": {"density_of_states": 0.46, "harmonic_mean": 0.46}, "hole": {"density_of_states": 2.3, "harmonic_mean": 2.3}}}, "notes_on_the_results": {"notes_with_values_in_HSE06_unless_they_name_another_method": ["O_N(0) is never the lowest charge (a negative U), by at least 0.12 eV: +1 and -1 are equal at 4.54 eV from the valence band's edge.", "This O_N(-1) lies 0.03 eV above the lowest that was found at that charge. The level between the two charges' lowest states is at 4.42 eV from the valence band's edge.", "When the lowest O_N(-1) was given a hole, it relaxed to a state 0.51 eV above the lowest O_N(0)."]}, "run_times": ["HSE06 relaxation and search for lower electronic states in our DFT code, 4 runs (160 atoms): 17 to 21 s each on one H100.", "HSE06 in our DFT code: both charges' relaxations, the points of both curves, and the searches for lower electronic states (160 atoms): 130 s on one H100.", "HSE06 relaxation of the perfect supercell, and band edges in the primitive cell, in our DFT code (160 atoms): 15 s on one H200.", "HSE06 electron–phonon couplings with the band edges in our DFT code (160 atoms): 125 s on one H100.", "DD-r²SCAN in our DFT code: both charges' relaxations, the points of both curves, and the searches for lower electronic states (160 atoms): 178 s on one H100.", "DD-r²SCAN relaxation of the perfect supercell, and band edges in the primitive cell, in our DFT code (160 atoms): 26 s on one H200.", "HISS in our DFT code: both charges' relaxations, the points of both curves, and the searches for lower electronic states (160 atoms): 169 s on one H100.", "HISS relaxation of the perfect supercell, and band edges in the primitive cell, in our DFT code (160 atoms): 36 s on one H200.", "r²SCAN in our DFT code: both charges' relaxations, the points of both curves, and the searches for lower electronic states (160 atoms): 553 s on 32 vCPUs (Intel Xeon).", "r²SCAN relaxation of the perfect supercell, and band edges in the primitive cell, in our DFT code (160 atoms): 18 s on 32 vCPUs (AMD EPYC)."]}